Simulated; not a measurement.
{"formula": "Mg2Ni6N", "space_group": "Fm-3m", "property": "Bader charges", "method": {"name": "r²SCAN, with Bader's analysis of the density", "program": "our DFT code", "known_error": "In our tests on over 100 crystals, our DFT code's and VASP's mean charges of an element differed by 0.01 e in the median, and by about 0.3 e at most, in perchlorates, where our DFT code's match a calculation with all the electrons."}, "notes": ["A Bader charge is not an oxidation state: in a salt it's usually smaller, and in an alloy it also counts how the atoms share the space.", "Our own script averages the atoms' charges, and gives any maximum of the density on a bond between two like atoms of a non-metal or metalloid to those atoms.", "Electrons between the atoms, as in an electride, count as an atom's unless the density has a maximum there."], "caution": "The crystal's structure or ground state is in some doubt; see the notes after the results.", "structure": {"cell": {"a": 7.35}, "sites": [["Mg", "8c", 0.25, 0.25, 0.25], ["Ni", "24e", 0.2552, 0, 0], ["N", "4a", 0, 0, 0]], "relaxed_in": "r²SCAN", "starting_structure": "a calculated one from the Alexandria database"}, "values": {"mean_charges_e": {"Mg": 1.59, "Ni": -0.33, "N": -1.21}, "mean_basin_volumes_Å3": {"Mg": 5.0, "Ni": 13.6, "N": 7.8}}, "ground_state": {"method": "r²SCAN", "program": "our DFT code", "energy_above_hull_meV_per_atom": 113, "magnetic_order": "ferromagnetic", "kind_of_order_is_decided_in_this_method": false}, "notes_on_the_results": {"notes": ["The remaining notes are on the crystal's structure and ground state.", "The magnetic order is undecided, since the lowest states are too close to rank with confidence. DFT often gives a metal weak moments that the real one lacks, so this one's may not be real."]}, "run_times": {"this_property": ["Our DFT code, r²SCAN single point with Bader charges (9 atoms, 1,024 k-points, spin-polarised): 36 s on 4 vCPUs (AMD EPYC)."]}}